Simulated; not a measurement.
{"formula": "Ca2MgWO6", "space_group": "P2_1/c", "property": "point defect", "of": {"defect": "W on Mg's site"}, "method": {"name": "HSE06 supercell at one k-point, with the atoms held where r²SCAN left them after a search in PBEsol, and corrected for its size", "program": "VASP 6.6.1, with our DFT code for the band gap and the permittivities, and pydefect 0.10.1 for the correction", "known_error": "This sort of defect wasn't checked systematically, but donors' levels deeper than 0.1 eV were 0.3 eV from measured ones on average, and anion vacancies' 0.5 eV."}, "notes": ["Charges from +4 to −2 were calculated, in a supercell of 80 atoms whose images lie 10.8 Å apart. There, at one mean-value k-point, away from Γ, VASP relaxed 27 defect structures with PBEsol, and then, with r²SCAN, the best at each charge that the defect held. A relaxation stops, often at its first step in the second functional, once it is predicted to gain under 4 meV more in the first or 8 meV in the second, and that gain is counted. One that runs out of steps may have up to 50 meV left. The size correction (after Kumagai and Oba) uses a static permittivity of 18 to 21 by axis.", "Where W has a partly filled d or f shell, its levels are less sure, since its structures and spins come from semilocal functionals, and a hybrid too can misplace such a shell.", "Each charge's spin was chosen at a k-point that splits degenerate levels, and in PBEsol unless another came close there, so a higher one may be the true one. Only the nearest neighbours are listed, so longer bonds may be left out.", "The remaining notes are on the crystal's structure and ground state.", "In a wide-gap oxide of Ti, V, Nb, Ta, Mo or W, the gap in r²SCAN is typically 0 to 15% below the measured edge of absorption, by our tests."], "caution": "Some of these results are doubtful; see the notes after them.", "values": {"host_band_gap_eV": 4.85, "stable_charges": [4, 3, 2, 1, 0, -1], "transition_levels": [{"charges": "+4/+3", "above_valence_band_eV": 3.45, "below_conduction_band_eV": 1.4}, {"charges": "+3/+2", "above_valence_band_eV": 3.72, "below_conduction_band_eV": 1.12}, {"charges": "+2/+1", "above_valence_band_eV": 3.89, "below_conduction_band_eV": 0.96}, {"charges": "+1/0", "above_valence_band_eV": 4.48, "below_conduction_band_eV": 0.37}, {"charges": "0/-1", "above_valence_band_eV": 4.62, "below_conduction_band_eV": 0.23}]}, "structure": {"cell": {"a": 5.402, "b": 5.556, "c": 9.396, "beta": 124.95}, "sites": [["Ca", "4e", 0.2362, 0.0509, 0.7478], ["Mg", "2a", 0, 0, 0], ["W", "2d", 0.5, 0, 0.5], ["O", "4e", 0.17, 0.1953, 0.4563], ["O", "4e", 0.2589, 0.7162, 0.4509], ["O", "4e", 0.3483, 0.0276, 0.2595]], "relaxed_in": "r²SCAN", "starting_structure": "a measured one from the Crystallography Open Database"}, "ground_state": {"method": "r²SCAN", "program": "our DFT code", "energy_above_hull_meV_per_atom": 0, "magnetic_order": "none"}, "notes_on_the_results": {"notes": ["VASP then ran HSE06 on seven of the defect's structures and on the perfect cell, with the atoms held. Those are the states that were stable in r²SCAN or might become so, with any other spin that lay lowest in PBEsol but that neither of the two could hold, and the hybrid hasn't tested any other charge. The valence-band top is the perfect cell's highest level, moved by r²SCAN's step from its k-point to the true top, and the gap of 4.8 eV is HSE06's by our DFT code. These values leave out spin–orbit coupling, which narrows the ground state's gap by 0.08 eV.", "As the Fermi level rises through the gap, the defect's charge goes from +4 to +3, then +2, then +1, then 0, then −1. (+4/+3) lies 3.45 eV above the valence-band top and 1.40 eV below the conduction-band bottom. (+3/+2) lies 3.72 eV above the valence-band top and 1.12 eV below the conduction-band bottom. (+2/+1) lies 3.89 eV above the valence-band top and 0.96 eV below the conduction-band bottom. (+1/0) lies 4.48 eV above the valence-band top and 0.37 eV below the conduction-band bottom. (0/−1) lies 4.62 eV above the valence-band top and 0.23 eV below the conduction-band bottom.", "Counting from the valence-band top, the study from r²SCAN's energies, in the same gap, has (+4/+3) at 3.57 eV; (+3/+2) at 3.71 eV; (+2/+1) at 3.79 eV; (+1/0) at 4.31 eV; (0/−1) at 4.49 eV; (−1/−2) at 4.61 eV.", "At a charge of +4, it has 6 O at 1.93 Å, where Mg had 6 O at 2.07 Å. At a charge of +3, with one unpaired electron and 73% of the atoms' spin on one W, it has 6 O at 1.92 to 1.99 Å, where Mg had 6 O at 2.07 Å. At a charge of +2, with two unpaired electrons and 72% of the atoms' spin on one W, it has 6 O at 1.98 to 2.02 Å, where Mg had 6 O at 2.07 Å. At a charge of +1, with three unpaired electrons and 65% of the atoms' spin on one W, it has 6 O at 2.02 Å, where Mg had 6 O at 2.07 Å. At a charge of 0, with two unpaired electrons and 68% of the atoms' spin on one W, it has 6 O at 2.02 Å, where Mg had 6 O at 2.07 Å.", "At a charge of −1, HSE06 leaves a force of 1.0 eV/Å, net of any in the perfect cell, on an atom, so that state might gain up to some tenths of an eV by relaxing.", "The charges +2 and 0 are stable by 0.08 eV at most, which is within this method's error, so they may not all be stable. In the study in r²SCAN, the last electron at a charge of −1 is bound hardly more deeply, if at all, than one that traps itself in the perfect crystal, which gains 0.54 eV with its self-interaction avoided. So it may belong or pass to the host, and that charge may not be stable. In such a compound of W, HSE06's gap may be too wide as well as too narrow, and the levels' depths err with it."]}, "run_times": {"this_property": ["Our DFT code, r²SCAN single point (20 atoms, 36 k-points): 10 s on 4 vCPUs (AMD EPYC).", "Our DFT code, HSE06 single point with band energies (20 atoms, 24 k-points, bands at 4 k-points): 66 s on 16 vCPUs (AMD EPYC).", "Our DFT code, r²SCAN single point with band energies (20 atoms, 90 k-points, bands at 4 k-points): 12 s on 4 vCPUs (AMD EPYC).", "Our DFT code, r²SCAN DFPT Γ-point phonons, permittivity and Born charges with their ground state (20 atoms, 36 k-points, further k-points of its own for the field's response): 56 s on 16 vCPUs (AMD EPYC).", "pydefect, finite-size charge corrections, 33 runs: 2 to 4 s each on 4 vCPUs, summing to 97 s.", "Its runs, timed or not, include those on the perfect crystal, and the semilocal search for the defect's structures."]}}